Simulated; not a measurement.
{"material": "amorphous Si₅₈Al₃₃Sr₉ oxynitride with 50% N", "nominal_atomic_percent": {"Al": 13.77, "N": 29.13, "O": 29.13, "Si": 24.21, "Sr": 3.76}, "how_its_cells_were_made": "The learned potential PET-MAD-S 1.6 cooled 6 melts of about 102 atoms (starting temperature 3600 to 4400 K) at 80 to 97 K/ps, with its pressure corrected to DFT's, to 45% of their starting temperature, and then to 300 K in a few ps. VASP, in r²SCAN+rVV10 without spin, then relaxed each glass's atoms and volume at 0 K. Springs kept the hot anions from pairing. So fast a quench leaves more disorder than a real glass has, and the composition may really crystallise or unmix.", "cell": "Number 1 of 6. One cell's values scatter about the glass's.", "atoms_in_the_cell": {"Al": 14, "N": 30, "O": 30, "Si": 25, "Sr": 4}, "structure": {"method": "A learned potential's quench, last relaxed in r²SCAN+rVV10 by our DFT code.", "cubic_cell_side_angstrom": 10.774, "positions_angstrom": {"Al": [[5.09, 8.87, 9.95], [7.48, 0.29, 4.65], [2.49, 6.28, 5.99], [5.22, 6.76, 4.8], [3.31, 7.18, 0.94], [5.59, 3.74, 1.66], [7.96, 5.05, 0.3], [9.97, 4.43, 4.48], [1.64, 1.76, 3.72], [9.93, 3.85, 9.25], [8.12, 2.04, 0.21], [2.24, 6.72, 3.31], [5.18, 4.11, 6.87], [7.95, 5.98, 5.81]], "N": [[0.05, 2.2, 9.5], [9.95, 8.56, 0.1], [7.71, 7.77, 1.78], [3.39, 9.23, 9.23], [2.53, 3.41, 3.27], [7.65, 6.84, 10.23], [3.58, 5.93, 4.47], [1.66, 2.34, 7.39], [7.95, 9.1, 8.32], [6.33, 2.87, 6.21], [1.15, 4.48, 0.89], [2.45, 6.64, 10.16], [10.5, 1.16, 3.89], [9.88, 6.08, 5.78], [5.0, 7.76, 0.62], [0.44, 5.84, 3.32], [3.66, 3.75, 5.91], [5.46, 3.77, 3.64], [5.75, 0.26, 5.36], [7.78, 1.94, 3.89], [2.46, 8.28, 2.26], [6.97, 9.54, 3.69], [3.33, 7.15, 7.43], [0.03, 5.48, 9.11], [6.19, 10.25, 10.16], [9.49, 5.8, 1.0], [6.42, 5.28, 1.2], [9.8, 3.67, 2.78], [9.52, 8.15, 3.94], [9.8, 3.89, 7.42]], "O": [[2.26, 3.9, 9.45], [7.04, 6.95, 4.47], [8.81, 10.51, 5.58], [6.67, 0.74, 7.8], [2.57, 1.3, 5.15], [5.62, 5.92, 6.35], [4.94, 4.93, 8.42], [1.26, 10.02, 10.66], [0.62, 10.14, 5.83], [0.31, 3.27, 5.23], [8.48, 0.93, 9.47], [9.08, 1.29, 1.52], [7.93, 6.59, 7.46], [1.4, 7.45, 5.0], [10.49, 10.28, 8.66], [8.49, 3.6, 10.23], [4.32, 10.13, 3.28], [8.03, 4.44, 4.89], [4.17, 1.44, 7.21], [1.95, 0.26, 2.72], [3.09, 5.75, 1.98], [3.96, 3.51, 1.01], [3.61, 10.43, 0.87], [10.04, 1.37, 6.96], [4.78, 8.42, 5.14], [1.38, 5.3, 6.8], [0.98, 8.25, 8.57], [6.61, 2.42, 0.98], [2.68, 1.22, 9.67], [5.71, 7.58, 8.58]], "Si": [[10.59, 4.94, 1.93], [1.45, 5.23, 10.07], [1.73, 2.42, 9.1], [3.01, 9.87, 2.34], [3.82, 4.11, 4.24], [10.66, 5.37, 7.35], [2.54, 7.74, 8.88], [0.14, 2.84, 6.75], [5.44, 9.7, 4.41], [2.77, 10.48, 10.24], [4.83, 6.42, 7.81], [9.27, 2.07, 2.99], [2.67, 4.14, 1.71], [0.19, 9.15, 9.77], [6.42, 6.93, 0.89], [7.44, 7.57, 8.67], [9.96, 1.02, 8.69], [8.94, 7.36, 0.6], [7.23, 10.48, 8.93], [10.27, 0.38, 5.38], [10.62, 6.99, 4.43], [6.84, 3.23, 4.58], [7.89, 8.1, 3.45], [3.0, 2.28, 6.36], [5.74, 1.33, 6.65]], "Sr": [[10.62, 9.87, 2.16], [9.75, 8.6, 6.8], [2.9, 9.85, 6.4], [6.01, 0.18, 1.61]]}}, "density": {"method": "The volume that VASP's r²SCAN+rVV10 gave after the learned potential's quench.", "known_error": "It was 4% from the measured density (root mean square) in 45 oxide glasses and dense films.", "g_per_cm3": 3.09}, "thermal_conductivity": {"method": "Calculated by the harmonic theory of Allen and Feldman, in r²SCAN+rVV10 without spin, by our plane-wave PAW DFT code. That relaxed the cell's atoms again at its volume, to 0.003 eV/Å, and found its force constants by perturbation theory, at 500 eV and Γ. They were interpolated to 4×4×4 wavevectors, with the long-ranged forces of the Born charges. A mode's diffusivity sums its couplings to the others by the heat flux, and we gave that sum's delta function a Gaussian's standard deviation of 1.5 meV, which is four spacings of the lower half of the modes. The modes have Bose–Einstein statistics, and the structure is frozen at every temperature. Anharmonicity, the long free paths of sound waves, any electrons' heat and a film's interfaces are left out.", "known_error": "It usually reads low, and it failed its check on films. For about 55 bulk oxide glasses at room temperature, it gave a median 0.8 of the measured value, and 0.65 to 1.1 for eight in ten. About a quarter of those were measured as diffusivities, which we multiplied by our own heat capacities. For 19 oxide and nitride films the median was 0.8 too, but that range was 0.5 to 1.6, and it predicted the changes between one laboratory's films no better than assuming none. In–Zn and In–Ga–Zn oxides read 0.45 to 0.75, and no oxide of Hf or Zr could be checked. Other temperatures are nearly unchecked, and the cold values can be much lower still, as Si₃N₄'s was at 100 K.", "at_300_k_w_per_m_k": 1.07, "along_x_y_and_z_at_300_k_w_per_m_k": [1.11, 1.08, 1.03], "by_temperature_w_per_m_k": {"100 K": 0.431, "150 K": 0.666, "200 K": 0.842, "250 K": 0.973, "300 K": 1.07, "400 K": 1.2, "500 K": 1.28, "600 K": 1.33}}, "dielectric_response": {"method": "Perturbation theory in r²SCAN+rVV10 by our DFT code, on a shifted 2×2×2 mesh, with the ions' part from the harmonic modes at Γ. One soft mode can dominate that part in a cell.", "known_error": "These weren't themselves checked against measurements. In 356 oxide cells both constants were a median 2% above those of a method in VASP, whose static constant erred by about 25% against measured oxides. That one was 1.6 to 1.8 times too high for five of nine films with much La or Zr, and only 0.4 to 0.6 of the four highest measured constants, those of Nb₂O₅, SrTa₂O₆, LaLuO₃ and a bismuth borate.", "electronic_dielectric_constant": 3.29, "static_dielectric_constant": 7.85, "mean_born_charges_e": {"Al": 2.7, "N": -2.27, "O": -1.94, "Si": 3.15, "Sr": 2.52}}, "run_times": ["r²SCAN+rVV10 relaxation, perturbation theory with a field and Allen–Feldman sums in our DFT code (103 atoms): 380 s on 16 vCPUs (AMD EPYC)."]}